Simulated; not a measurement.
{"formula": "NaEuSiO4", "space_group": "Pnma", "property": "electric field gradients and quadrupole couplings", "method": {"name": "r²SCAN", "program": "dft", "known_error": "In our tests on 74 crystals, none a known magnet or with a U, 83 quadrupole couplings lay typically 10% from the measured ones, but small ones can be far off, and in four salts with nearly degenerate d orbitals Fe's Mössbauer splittings were mostly 1.6 to 3 times too large."}, "notes": ["The gradients are for atoms at rest. Vzz is the tensor's principal value of largest size. A coupling is the size of eQVzz/h, for the isotope's tabulated quadrupole moment Q (Stone, IAEA, INDC(NDS)-0833, 2021). A site's number counts its element's sites in the structure's order.", "Spin–orbit coupling is left out, which can move the gradients at and beside Eu. In our tests it moved some heavy elements' by next to nothing, and Bi's in Bi₂Se₃ by over half.", "The gradients are those of the magnetic state, whose order, uneven filling of the orbitals or slight distortion can give a site a gradient or an asymmetry that the structure's symmetry forbids. Where it makes a site's atoms differ, the largest is given. An NQR line leaves out the hyperfine field of that order, which would split it.", "The remaining notes are on the crystal's structure and ground state.", "r²SCAN puts Eu's filled 4f levels too high, which narrows the gap of a compound of divalent Eu or closes it, and its volume can be 5% too small. It also binds trivalent Eu too weakly, by about 0.6 eV for each Eu atom beyond its usual error, in our test against measurement.", "Beside the open 4f shell of trivalent Ce, Eu or Yb, the gap in r²SCAN usually opens at the 4f levels, and was 4 to 8 times too narrow in our tests on five oxides.", "r²SCAN can choose the wrong magnetic order, or give one to a crystal that really has none."], "caution": "Some of these results are doubtful; see the notes after them.", "structure": {"cell": {"a": 11.26, "b": 6.59, "c": 5.122}, "sites": [["Na", "4a", 0, 0, 0], ["Eu", "4c", 0.2193, 0.25, 0.4859], ["Si", "4c", 0.404, 0.25, 0.9319], ["O", "4c", 0.0396, 0.25, 0.6778], ["O", "4c", 0.3942, 0.25, 0.2468], ["O", "8d", 0.1662, 0.5559, 0.2961]], "relaxed_in": "r²SCAN", "starting_structure": "a guess, made by putting other elements into another crystal's structure, and relaxing or resizing it with learned potentials"}, "values": {"sites": {"Na": {"Vzz_1e21_V_per_m2": 1.18, "asymmetry": 0.52, "Vzz_axis": "at 68° to its shortest bond (to O)", "isotope": "23Na", "quadrupole_coupling_size_MHz": 2.96, "highest_NQR_line_MHz": 1.55}, "Eu": {"Vzz_1e21_V_per_m2": null}, "Si": {"Vzz_1e21_V_per_m2": -1.88, "asymmetry": 0.96}, "O1": {"Vzz_1e21_V_per_m2": 4.4, "asymmetry": 0.5, "isotope": "17O", "quadrupole_coupling_size_MHz": 2.72, "highest_NQR_line_MHz": 0.782}, "O2": {"Vzz_1e21_V_per_m2": 4.43, "asymmetry": 0.36, "isotope": "17O", "quadrupole_coupling_size_MHz": 2.74, "highest_NQR_line_MHz": 0.803}, "O3": {"Vzz_1e21_V_per_m2": 3.77, "asymmetry": 0.18, "isotope": "17O", "quadrupole_coupling_size_MHz": 2.33, "highest_NQR_line_MHz": 0.695}}}, "ground_state": {"method": "r²SCAN", "program": "dft", "energy_above_hull_meV_per_atom": 0, "magnetic_order": "ferromagnetic"}, "notes_on_the_results": {"notes": ["In 10²¹ V/m², Vzz comes out as +14.0 (asymmetry 0.52) at Eu. That isn't given as a value, since the f shell isn't half full, and this calculation can't be relied on for which of its orbitals are filled.", "Where the asymmetry is near 1, Vzz's sign and axis say little.", "The remaining notes are on the crystal's structure and ground state.", "Learned potentials relaxed some other structures of this formula and put them higher, and DFT didn't calculate them, so one may still be lower.", "Its Eu has a moment of about 6 μB, which marks it as trivalent, or nearly so. The real trivalent ion has no moment in its ground state, since its orbital moment, which is left out here, cancels its spin. r²SCAN also puts its one empty majority-spin 4f level at or just above the Fermi level, which closes any real gap or makes it far too narrow."]}, "run_times": {"this_property": ["r²SCAN single point with electric field gradients (28 atoms, 128 k-points, spin-polarised): 89 s on 16 vCPUs (Intel Xeon)."]}}